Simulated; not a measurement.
{"formula": "Rb2KInCl4", "space_group": "P2/m", "property": "refractive index and optical absorption", "method": {"name": "r²SCAN+rVV10 by independent particles, moved to HSE06's gap, without excitons, local fields, phonons or spin–orbit coupling", "program": "dft", "known_error": "In our tests on 54 crystals with direct gaps over 1.2 eV, it missed the refractive index measured below the gap by 3% on average, while Abbe numbers were about a quarter too high, and absorption near the edge was often only half the measured."}, "notes": ["The onsets rest on HSE06's gap, which is too narrow in such halides, and leave out excitons, which lower a real edge and so take back part of that error. In our tests on five, that gap lay from 1.5 eV under the measured edge of absorption to 0.3 above it.", "Coordinates of k are in the reciprocal axes of the conventional cell.", "The remaining notes are on the crystal's structure and ground state.", "The gap of a halide in r²SCAN+rVV10 is typically 25 to 35% too narrow, by our tests."], "structure": {"cell": {"a": 7.817, "b": 4.539, "c": 7.893, "beta": 109.44}, "sites": [["Rb", "1a", 0, 0, 0], ["Rb", "1f", 0, 0.5, 0.5], ["K", "1e", 0.5, 0.5, 0], ["In", "1g", 0.5, 0, 0.5], ["Cl", "2m", 0.2617, 0, 0.7572], ["Cl", "2n", 0.2589, 0.5, 0.2486]], "relaxed_in": "r²SCAN+rVV10", "starting_structure": "a calculated one from the Alexandria database"}, "values": {"refractive_index_at_long_wavelengths": 1.71, "electronic_permittivity": 2.93, "refractive_index_at_589_nm": 1.76, "birefringence_at_long_wavelengths": 0.004, "birefringence_at_589_nm": 0.003, "abbe_number": 22, "onset_of_direct_absorption_at_1_per_μm_eV": 4.31, "onset_above_band_gap_eV": 0.2, "onset_of_direct_absorption_at_10_per_μm_eV": 4.7, "direct_absorption_at_589_nm_per_μm": 0, "efficiency_of_an_ideal_solar_cell_0.5_μm_thick_by_direct_absorption_percent": 0.0}, "ground_state": {"method": "r²SCAN+rVV10", "program": "dft", "energy_above_hull_meV_per_atom": 56, "magnetic_order": "none"}, "notes_on_the_results": {"notes": ["Every transition is moved up by 0.61 eV, which makes the least direct gap 4.28 eV, as in HSE06. The band gap in HSE06 is 4.11 eV, and without phonons nothing is absorbed between the two.", "The transition across r²SCAN+rVV10's least direct gap, at the zone-boundary point k = (0.5, 0, 0), is allowed: its Kane energy 2|p|²/m is 1.53 eV, as a mean over polarisations.", "Some polarisation reaches 1 per μm at 4.28 eV, and at 4.66 eV all of them do, a spread of 0.38 eV. The first polarisation lies nearly perpendicular to the bc plane and the last along b, 90° apart.", "Up to 11 eV, the mean ε₂, smoothed by 0.1 eV, has peaks of 3.4 at 5.2 eV, 3.7 at 7.1 eV, 2.5 at 8.3 eV and 2.2 at 10.2 eV."]}, "run_times": {"this_property": ["HSE06 single point with band energies (8 atoms, 16 k-points, bands at 1 k-point): 7 s on 16 vCPUs (AMD EPYC).", "r²SCAN+rVV10 single point with independent-particle optics (8 atoms, 54 k-points, 80 bands, k·p interpolation between the k-points): 61 s on 4 vCPUs (Intel Xeon).", "r²SCAN+rVV10 single point with independent-particle optics (8 atoms, 54 k-points, 1 k-point for the optics, 22 empty bands): 26 s on 4 vCPUs (Intel Xeon).", "Together these used 7.7 vCPU-minutes."]}}